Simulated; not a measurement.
{"material": "amorphous As₃₂Ge₃₁Te₃₇", "family": "infrared chalcogenide glasses", "design": {"base": "As", "second": "Ge", "second_percent": 31, "third": "Te", "third_percent": 37, "fourth": null, "fourth_percent": 0}, "nominal_atomic_percent": {"As": 32.0, "Ge": 31.0, "Te": 37.0}, "method": "One cell of this glass, which learned potentials quenched from the melt and DFT then relaxed. One cell's values scatter about the glass's. The melts were cooled under a load, which was chosen to bring six trial glasses near their measured densities. So fast a quench leaves more disorder than a real glass has, and the composition may really crystallise or unmix. VASP then calculated the cells in r²SCAN+rVV10 at one k-point, without spin. A cell counts as relaxed if no force is over 0.15 eV/Å. A learned potential proposes how the ions follow a strain or a field, and directions in which it slides are pinned. That can leave one cell's modulus a fifth too high. The moduli are Voigt's averages, an upper bound. Neighbours are counted within 0.4 Å of the sum of their covalent radii but not across four-membered rings, and their means are over the atoms. The mean bond length averages each kind of bond's median. The formation energy is from the elements' crystals and molecules, whose runs had their own cutoff and k-meshes, with no correction. The electrons' responses are plain r²SCAN's. The spectrum is of independent electrons on a finer mesh, with the empty bands raised by HSE06's shift. Tauc's line is fitted where α is 100,000 to 400,000 per cm. The index is at 1550 nm, from that spectrum alone. The index leaves out the defects' absorption, below the Tauc gap or under 0.25 eV in r²SCAN. A nearly gapless cell's index can be a fifth from the others'.", "check_against_measurements": {"summary": "Against measurements on chalcogenide films and glasses, this method's mean error, and its root-mean-square error in a change, were: density 3% low and 4% (32 cases, and 1 with no value); Young's modulus 14% low and 20% (32 cases); index 7% high and 11% (18 cases); dielectric constant κ 4% high and 24% (8 cases, and 2 with no value); Tauc gap 22% low and 29% (27 cases). Over amorphous materials of all sorts, they were 1% high and 2% for 50 bond lengths, and 1% high and 13% for 53 coordination numbers. Between like materials the Tauc gap did no better than predicting no change. There were too few cases to judge dielectric constant κ. No formation energy or thermal conductivity was compared.", "properties": {"density": {"bar": "met", "least_change_taken_as_resolved": "10%"}, "Young's modulus": {"bar": "missed, with an error in a change of 20%, against a bar of 13% and 44% for predicting no change", "least_change_taken_as_resolved": "22%"}, "refractive index": {"bar": "missed, with an error in a change of 11%, against a bar of 3.5% and 22% for predicting no change", "least_change_taken_as_resolved": "13%"}, "mean bond length": {"bar": "missed, with an error in a change of 2.7% among films, against a bar of 2% and 22% for predicting no change", "least_change_taken_as_resolved": "4%"}, "mean coordination number": {"bar": "missed, with an error in a change of 13% (15% among films), against a bar of 10% and 69% for predicting no change", "least_change_taken_as_resolved": "17%"}}, "failed": {"Tauc gap, between like materials": "an error in a change of 29%, against a bar of 9% and 24% for predicting no change"}}, "atoms_in_the_cell": {"As": 32, "Ge": 31, "Te": 37}, "density_g_per_cm3": 5.191, "youngs_modulus_gpa": 26.853, "mean_coordination": 2.94, "mean_bond_length_angstrom": 2.575, "formation_energy_ev_per_atom": 0.073, "refractive_index": 4.279, "tauc_gap_ev": 0.533, "bulk_modulus_gpa": 20.311, "shear_modulus_gpa": 10.492, "hse06_gap_between_levels_at_gamma_ev": 0.789, "failures": ["It gave no response to a field. The electrons didn't reach self-consistency."], "structure_from_the_learned_potential": {"cubic_cell_side_angstrom": 14.412, "positions_angstrom": {"As": [[4.329, 9.471, 4.436], [4.95, 4.998, 13.08], [5.931, 7.882, 5.422], [11.782, 4.049, 3.555], [2.089, 5.677, 0.665], [3.528, 7.703, 2.988], [4.608, 13.377, 14.093], [4.51, 5.958, 6.151], [5.033, 4.365, 2.824], [3.621, 5.578, 11.104], [10.785, 12.156, 7.655], [9.07, 10.369, 7.956], [6.954, 11.208, 7.04], [4.001, 11.353, 0.89], [0.511, 5.784, 13.145], [3.156, 5.514, 4.098], [6.53, 14.296, 0.963], [7.046, 12.62, 10.81], [7.237, 5.863, 12.653], [13.493, 12.829, 12.947], [3.876, 7.002, 14.017], [5.414, 6.962, 1.499], [10.773, 12.751, 10.133], [1.219, 12.431, 11.683], [3.596, 11.805, 9.184], [12.363, 11.295, 11.357], [13.952, 4.478, 2.513], [14.24, 11.644, 9.768], [8.486, 6.288, 3.041], [5.827, 12.793, 8.632], [4.102, 13.221, 4.638], [1.394, 7.876, 1.757]], "Ge": [[0.066, 11.131, 0.192], [14.173, 6.791, 3.329], [4.091, 9.434, 9.13], [14.035, 1.828, 8.006], [7.096, 7.873, 11.212], [12.348, 8.498, 3.434], [10.453, 2.213, 13.52], [8.937, 11.139, 10.277], [6.172, 11.585, 13.049], [1.129, 0.298, 10.724], [0.272, 9.294, 10.29], [11.854, 1.551, 3.43], [1.66, 4.186, 11.643], [2.157, 9.398, 5.802], [2.632, 3.356, 7.821], [13.259, 4.693, 0.171], [10.039, 7.934, 4.152], [11.424, 1.028, 5.807], [10.055, 1.731, 9.14], [7.877, 3.968, 11.127], [2.778, 12.407, 2.721], [11.396, 11.846, 3.593], [14.212, 0.742, 3.882], [3.669, 1.211, 4.482], [6.214, 10.788, 2.21], [5.917, 4.211, 5.103], [10.159, 4.911, 1.871], [8.402, 0.369, 10.873], [12.789, 7.676, 6.929], [4.55, 1.37, 10.61], [5.981, 9.01, 7.595]], "Te": [[13.484, 13.775, 6.029], [6.709, 1.906, 12.367], [10.436, 6.737, 6.45], [9.036, 10.339, 4.118], [7.415, 7.2, 8.747], [2.44, 0.697, 8.462], [12.039, 10.189, 1.413], [8.059, 12.115, 0.625], [4.094, 2.071, 2.063], [7.033, 8.664, 0.485], [5.45, 1.945, 6.259], [8.683, 3.054, 0.84], [1.063, 10.757, 3.711], [0.741, 9.105, 12.876], [0.499, 4.309, 9.29], [11.269, 6.343, 0.028], [4.726, 3.854, 9.514], [2.0, 7.975, 8.837], [9.316, 14.213, 6.844], [2.539, 1.808, 12.48], [9.163, 9.26, 12.054], [4.869, 9.206, 11.586], [10.513, 14.103, 2.205], [12.911, 2.126, 14.294], [2.233, 11.84, 6.932], [8.069, 3.468, 8.554], [6.45, 13.472, 3.484], [0.276, 6.164, 5.842], [12.895, 9.903, 5.635], [9.936, 14.155, 12.945], [0.987, 14.127, 1.766], [1.435, 2.477, 5.029], [11.739, 3.185, 7.23], [13.071, 0.904, 10.338], [8.489, 4.477, 4.989], [12.563, 7.939, 9.514], [10.49, 3.709, 11.377]]}}, "structure_relaxed_by_dft": {"cubic_cell_side_angstrom": 14.419, "positions_angstrom": {"As": [[4.243, 9.49, 4.492], [4.993, 4.907, 13.142], [5.866, 7.897, 5.413], [11.756, 4.076, 3.562], [2.09, 5.639, 0.751], [3.547, 7.76, 2.957], [4.737, 13.15, 14.03], [4.439, 5.954, 6.125], [5.015, 4.355, 2.778], [3.652, 5.585, 11.194], [10.757, 12.153, 7.601], [9.021, 10.374, 7.881], [6.915, 11.262, 6.989], [4.047, 11.25, 0.971], [0.55, 5.778, 13.232], [3.121, 5.553, 4.063], [6.667, 14.141, 0.866], [6.958, 12.565, 10.784], [7.243, 5.873, 12.735], [13.53, 12.845, 12.869], [3.916, 6.908, 14.119], [5.466, 6.969, 1.594], [10.786, 12.719, 10.101], [1.273, 12.439, 11.643], [3.602, 11.901, 9.186], [12.383, 11.243, 11.329], [13.922, 4.48, 2.547], [14.296, 11.543, 9.766], [8.496, 6.375, 3.099], [5.849, 12.861, 8.581], [4.095, 13.221, 4.613], [1.39, 7.895, 1.75]], "Ge": [[0.068, 11.176, 0.145], [14.184, 6.795, 3.363], [4.109, 9.532, 9.184], [14.069, 1.805, 7.842], [7.07, 7.888, 11.281], [12.391, 8.538, 3.469], [10.4, 2.247, 13.502], [8.892, 11.144, 10.216], [6.359, 11.368, 13.058], [1.159, 0.288, 10.62], [0.339, 9.196, 10.338], [11.827, 1.57, 3.389], [1.692, 4.169, 11.721], [2.029, 9.355, 5.818], [2.559, 3.492, 7.81], [13.258, 4.681, 0.204], [10.105, 7.945, 4.228], [11.402, 1.064, 5.811], [10.065, 1.804, 9.159], [7.833, 4.003, 11.13], [2.774, 12.379, 2.7], [11.395, 11.913, 3.692], [14.2, 0.773, 3.839], [3.614, 1.21, 4.416], [6.306, 10.815, 2.371], [5.879, 4.205, 5.076], [10.141, 4.976, 1.896], [8.332, 0.315, 10.754], [12.808, 7.675, 6.986], [4.601, 1.399, 10.488], [5.944, 9.059, 7.596]], "Te": [[13.488, 13.837, 6.057], [6.725, 1.897, 12.336], [10.46, 6.682, 6.497], [9.095, 10.367, 4.231], [7.372, 7.247, 8.786], [2.43, 0.777, 8.346], [12.027, 10.26, 1.489], [8.251, 11.989, 0.719], [4.163, 2.065, 1.993], [7.032, 8.695, 0.474], [5.424, 1.932, 6.199], [8.677, 3.062, 0.903], [1.02, 10.78, 3.721], [0.885, 9.124, 12.906], [0.495, 4.34, 9.403], [11.293, 6.355, 0.036], [4.704, 3.951, 9.492], [2.108, 7.941, 8.85], [9.3, 14.227, 6.881], [2.643, 1.731, 12.422], [9.19, 9.273, 12.025], [4.811, 9.193, 11.67], [10.331, 14.07, 2.293], [12.882, 2.116, 14.252], [2.259, 11.831, 6.933], [8.099, 3.553, 8.533], [6.446, 13.556, 3.455], [0.267, 6.129, 5.88], [12.877, 9.933, 5.735], [9.9, 14.199, 12.889], [0.929, 14.063, 1.726], [1.394, 2.526, 4.965], [11.699, 3.206, 7.266], [13.11, 0.858, 10.209], [8.445, 4.489, 4.982], [12.529, 8.002, 9.561], [10.461, 3.783, 11.376]]}}, "run_times": ["melt and quench on a learned NEP in LAMMPS, and an anneal on PET-MAD-S 1.6, 6 runs (100 atoms): 1,640 to 2,035 s each on 4 vCPUs (AMD EPYC).", "r²SCAN+rVV10 relaxation in VASP, 6 runs (100 atoms): 422 to 1,493 s each on 16 vCPUs (AMD EPYC, Intel Xeon).", "r²SCAN response to a field in VASP, 3 runs (100 atoms): 2,763 to 4,295 s each on 16 vCPUs (AMD EPYC).", "r²SCAN+rVV10 force constants in VASP, 3 runs (100 atoms): 408 to 641 s each on 16 vCPUs (AMD EPYC, Intel Xeon).", "r²SCAN+rVV10 elastic constants in VASP, 6 runs (100 atoms): 597 to 1,539 s each on 16 vCPUs (AMD EPYC).", "HSE06 levels in VASP, 4 runs (100 atoms): 154 to 267 s each on 16 vCPUs (AMD EPYC, Intel Xeon).", "r²SCAN optical spectrum in VASP, 4 runs (100 atoms): 530 to 701 s each on 16 vCPUs (AMD EPYC).", "r²SCAN response to a field in VASP, with no result: 6,997 s on 16 vCPUs (AMD EPYC)."]}